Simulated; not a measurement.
{"series": "Ions by the loss of X from Al(OtBu)X, in the gas", "what_changes": "the ligand X", "about": "These values are gathered from the members' own records, and the series may have further members that aren't given here. A pair of members is compared in the methods that have both. The methods disagree on it if two put it in opposite orders, each by more than any stated margin, and it's otherwise too close to tell if one is within that margin. Signs are counted likewise. A percentage is null where the mean size is within the margin. Agreement between methods doesn't show that they're right.", "quantities": [{"quantity": "the threshold at 0 K of dissociative attachment, with the electron on what is lost, in eV", "methods_and_checks": ["A threshold is the least energy that an electron has to bring for the parts at rest, with no barrier or resonance calculated, and a negative one means that the step gives out energy. Single points in PySCF, in a triple-zeta basis with diffuse functions (quadruple zeta for CCSD(T)), on ωB97X-D3(BJ) structures, with a shared spin–orbit shift and, unless the value is vertical, zero-point energy. A member may never have been made. Each ion has the lowest form that any start reached. Other isomers weren't searched for, and may lie lower. Thresholds of attachment aren't checked against measurements."], "members": [{"member": "e⁻ + AlH(OtBu) → Al(OtBu) + H⁻ (X = H)", "ωB97M-V": 0.52, "PBE0-D3(BJ)": 0.88, "r²SCAN-D4": 0.98, "B2GP-PLYP-D3(BJ)": 0.89, "CCSD(T)": 0.68}, {"member": "e⁻ + AlMe(OtBu) → Al(OtBu) + CH3⁻ (X = Me)", "ωB97M-V": 1.18, "PBE0-D3(BJ)": 1.53, "r²SCAN-D4": 1.61, "B2GP-PLYP-D3(BJ)": 1.38, "CCSD(T)": 1.27}, {"member": "e⁻ + AlCl(OtBu) → Al(OtBu) + Cl⁻ (X = Cl)", "ωB97M-V": -0.75, "PBE0-D3(BJ)": -0.43, "r²SCAN-D4": -0.28, "B2GP-PLYP-D3(BJ)": -0.52, "CCSD(T)": -0.58}], "agreement": {"margin": 0.05, "all methods": {"on_each_member's_sign": {"agree": 3, "disagree": 0}, "on_each_pair's_order": {"agree": 3, "disagree": 0}}, "PBE0-D3(BJ) against ωB97M-V": {"on_each_member's_sign": {"agree": 3, "disagree": 0}, "on_each_pair's_order": {"agree": 3, "disagree": 0}, "mean_difference": 0.343, "mean_absolute_difference_as_percent_of_the_mean_size": 42.0, "mean_absolute_difference_in_changes_between_members_as_percent_of_their_mean_size": 2.1}, "r²SCAN-D4 against ωB97M-V": {"on_each_member's_sign": {"agree": 3, "disagree": 0}, "on_each_pair's_order": {"agree": 3, "disagree": 0}, "mean_difference": 0.453, "mean_absolute_difference_as_percent_of_the_mean_size": 55.5, "mean_absolute_difference_in_changes_between_members_as_percent_of_their_mean_size": 2.1}, "B2GP-PLYP-D3(BJ) against ωB97M-V": {"on_each_member's_sign": {"agree": 3, "disagree": 0}, "on_each_pair's_order": {"agree": 3, "disagree": 0}, "mean_difference": 0.267, "mean_absolute_difference_as_percent_of_the_mean_size": 32.7, "mean_absolute_difference_in_changes_between_members_as_percent_of_their_mean_size": 8.8}, "CCSD(T) against ωB97M-V": {"on_each_member's_sign": {"agree": 3, "disagree": 0}, "on_each_pair's_order": {"agree": 3, "disagree": 0}, "mean_difference": 0.14, "mean_absolute_difference_as_percent_of_the_mean_size": 17.1, "mean_absolute_difference_in_changes_between_members_as_percent_of_their_mean_size": 4.1}}}, {"quantity": "the threshold at 0 K of dissociative ionisation, in eV", "methods_and_checks": ["A threshold is the least energy that an electron has to bring for the parts at rest, with no barrier or resonance calculated, and a negative one means that the step gives out energy. Single points in PySCF, in a triple-zeta basis with diffuse functions (quadruple zeta for CCSD(T)), on ωB97X-D3(BJ) structures, with a shared spin–orbit shift and, unless the value is vertical, zero-point energy. A member may never have been made. Each ion has the lowest form that any start reached. Other isomers weren't searched for, and may lie lower. The check that follows covers only the members that are marked as within it. On 16 measured thresholds of dissociative ionisation (of halomethanes, three hydrides and three carbonyls), ωB97M-V is off by a mean of 0.25 eV (2.1%), which passes the limit of 3% that was set beforehand, as do its trends."], "members": [{"member": "e⁻ + AlH(OtBu) → Al(OtBu)⁺ + H + 2 e⁻ (X = H)", "ωB97M-V": 9.88, "PBE0-D3(BJ)": 9.88, "r²SCAN-D4": 9.9, "B2GP-PLYP-D3(BJ)": 9.78, "CCSD(T)": 9.93}, {"member": "e⁻ + AlMe(OtBu) → Al(OtBu)⁺ + CH3 + 2 e⁻ (X = Me)", "ωB97M-V": 9.84, "PBE0-D3(BJ)": 9.87, "r²SCAN-D4": 9.72, "B2GP-PLYP-D3(BJ)": 9.72, "CCSD(T)": 9.85}, {"member": "e⁻ + AlCl(OtBu) → Al(OtBu)⁺ + Cl + 2 e⁻ (X = Cl)", "ωB97M-V": 11.44, "PBE0-D3(BJ)": 11.5, "r²SCAN-D4": 11.53, "B2GP-PLYP-D3(BJ)": 11.37, "CCSD(T)": 11.47}], "agreement": {"margin": 0.05, "all methods": {"on_each_member's_sign": {"agree": 3, "disagree": 0}, "on_each_pair's_order": {"agree": 2, "disagree": 0, "too_close_to_tell": 1}}, "PBE0-D3(BJ) against ωB97M-V": {"on_each_member's_sign": {"agree": 3, "disagree": 0}, "on_each_pair's_order": {"agree": 2, "disagree": 0, "too_close_to_tell": 1}, "mean_difference": 0.03, "mean_absolute_difference_as_percent_of_the_mean_size": 0.3, "mean_absolute_difference_in_changes_between_members_as_percent_of_their_mean_size": 3.8}, "r²SCAN-D4 against ωB97M-V": {"on_each_member's_sign": {"agree": 3, "disagree": 0}, "on_each_pair's_order": {"agree": 2, "disagree": 0, "too_close_to_tell": 1}, "mean_difference": -0.00333, "mean_absolute_difference_as_percent_of_the_mean_size": 0.7, "mean_absolute_difference_in_changes_between_members_as_percent_of_their_mean_size": 13.1}, "B2GP-PLYP-D3(BJ) against ωB97M-V": {"on_each_member's_sign": {"agree": 3, "disagree": 0}, "on_each_pair's_order": {"agree": 2, "disagree": 0, "too_close_to_tell": 1}, "mean_difference": -0.0967, "mean_absolute_difference_as_percent_of_the_mean_size": 0.9, "mean_absolute_difference_in_changes_between_members_as_percent_of_their_mean_size": 3.1}, "CCSD(T) against ωB97M-V": {"on_each_member's_sign": {"agree": 3, "disagree": 0}, "on_each_pair's_order": {"agree": 2, "disagree": 0, "too_close_to_tell": 1}, "mean_difference": 0.03, "mean_absolute_difference_as_percent_of_the_mean_size": 0.3, "mean_absolute_difference_in_changes_between_members_as_percent_of_their_mean_size": 2.5}}}]}